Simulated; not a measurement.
{"formula": "ZnBe2Te3", "space_group": "Cc", "property": "orbital make-up of the electronic states", "method": {"name": "r²SCAN, with Löwdin's projections of the states", "program": "our DFT code", "known_error": "In our tests on 61 crystals, our DFT code and VASP agreed within 0.05 eV on a centre and 1 point on a share nine times in ten, but another choice of orbitals often changes a share by 10 to 60% of itself, and typically moves a centre by 0.1 eV, or by 0.3 for an early metal's d and 0.7 for a metal's p."}, "notes": ["Our DFT code projects the states on free atoms' orbitals, made orthogonal by Löwdin's method, and our own script averages over energy, so counts and shares are approximate.", "A shell's centre is the mean energy of the middle 80% of its filled states, over all its element's atoms, and its marks are the means around their 10% and 90% points. Its count includes its share of the bonds, so a formally empty shell has one too.", "In our tests against measurement (in arXiv:1505.05245 and arXiv:2007.11150), r²SCAN put the d states of Zn and Cd 1.6 to 3.2 eV too high.", "Energies are from the valence-band top, and states are counted down to −17 eV. A shell may have gaps between its marks, so its centre is a mean and needn't be a level. Weight in a distant band can pull a mark far out, and the centre too.", "The shares of the highest filled and the lowest empty state are means over any states that are degenerate with them. Those within 0.3 eV can differ, since a flatter band nearby can outweigh that state.", "These states are calculated without spin–orbit coupling, which would split Te 5p.", "The remaining notes are on the crystal's structure and ground state.", "The gap in r²SCAN is typically 20 to 30% too narrow, by our tests.", "With spin–orbit coupling a gap in r²SCAN is usually too narrow, so it needn't be nearer the real one than the gap without."], "caution": "Some of these results are doubtful; see the notes after them.", "values": {"filled_shells": {"Zn 3d": {"electrons_per_atom": 10.0, "centre_eV": -6.91, "lower_mark_eV": -7.0, "upper_mark_eV": -6.8}, "Te 5s": {"electrons_per_atom": 1.6, "centre_eV": -11.19, "lower_mark_eV": -11.9, "upper_mark_eV": -8.6}, "Te 5p": {"electrons_per_atom": 4.4, "centre_eV": -2.67, "lower_mark_eV": -5.0, "upper_mark_eV": -0.9}}, "shares_within_0.3_eV_of_the_valence_band_top_percent": {"Te 5p": 89, "Zn 3d": 2, "the rest": 9}, "shares_within_0.3_eV_of_the_conduction_band_bottom_percent": {"Te 5p": 13, "Te 5s": 8, "the rest": 79}, "shares_of_the_highest_filled_state_percent": {"Te 5p": 92, "Zn 3d": 2, "the rest": 7}, "shares_of_the_lowest_empty_state_percent": {"Te 5p": 12, "Te 5s": 8, "the rest": 80}}, "structure": {"cell": {"a": 7.108, "b": 12.336, "c": 7.1, "beta": 109.23}, "sites": [["Zn", "4a", 0, 0.0858, 0], ["Be", "4a", 0.0001, 0.4168, 0.0008], ["Be", "4a", 0.0013, 0.2537, 0.5013], ["Te", "4a", 0.1082, 0.4181, 0.3688], ["Te", "4a", 0.1329, 0.26, 0.8704], ["Te", "4a", 0.1369, 0.0931, 0.39]], "relaxed_in": "r²SCAN", "starting_structure": "a calculated one from the Alexandria database"}, "ground_state": {"method": "r²SCAN", "program": "our DFT code", "energy_above_hull_meV_per_atom": 10, "magnetic_order": "none"}, "notes_on_the_results": {"notes": ["The rest of the states lies in shells that aren't named, such as most elements' outer s, or in no orbital, as between the atoms. At the conduction-band bottom it is so large that the named shells are a poor description. Most metals' empty p shells aren't projected on, so their neighbours' counts and shares take in part of that weight."]}, "run_times": {"this_property": ["Our DFT code, r²SCAN single point with density of states (12 atoms, 100 k-points, 900-point k-mesh for the density of states): 83 s on 16 vCPUs (Intel Xeon)."]}}